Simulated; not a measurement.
{"formula": "Cs2SnI6", "space_group": "Fm-3m", "property": "relaxed structure and ground state", "method": {"name": "optB88-vdW", "program": "VASP 6.6.1", "in_general": "The crystal is relaxed with density functional theory in VASP, a plane-wave PAW code, using optB88-vdW, a nonlocal van der Waals functional, with spin. DFT starts from a learned potential's guess (PET-MAD or PET-OMat) where that lies near the starting structure, and from the starting structure too where the guess goes far. A few collinear magnetic orders are tried wherever a moment survives, and the relaxation keeps the starting symmetry unless such an order lowers it. All this is at 0 K, for perfectly ordered crystals, without zero-point energy, spin–orbit coupling or a Hubbard U. VASP gives the energies, forces and stresses, and our own optimiser moves the atoms and the cell, with the stress corrected for the finite cutoff."}, "values": {"volume_Å3_per_atom": 44.04, "density_g_per_cm3": 4.8, "formation_energy_eV_per_atom": -0.975, "band_gap_eV": 0.0, "magnetic_order": "none"}, "structure": {"cell": {"a": 11.66}, "sites": [["Cs", "8c", 0.25, 0.25, 0.25], ["Sn", "4a", 0, 0, 0], ["I", "24e", 0.2499, 0, 0]], "relaxed_in": "optB88-vdW", "starting_structure": "a measured one from the Crystallography Open Database", "before_relaxation": {"space_group": "Fm-3m", "cell": {"a": 11.628}, "sites": [["Cs", "8c", 0.25, 0.25, 0.25], ["Sn", "4a", 0, 0, 0], ["I", "24e", 0.2454, 0, 0]]}}, "measured": ["Measured at an unlisted temperature: a = 11.628 Å (Stoumpos et al., Inorganic Chemistry, 2013; COD 4335642). The relaxed volume is 0.8% larger. In the measured cell, the relaxed fractional coordinates put every atom within 0.06 Å of its measured place."], "notes_on_the_results": {"notes": ["Relaxed Cs₂SnI₆: space group Fm-3m, 9 atoms in the primitive cell, 44.04 Å³ per atom, 4.80 g/cm³", "Neighbours: Cs has 12 I at 4.12 Å [CsI₁₂ cuboctahedron]. Sn has 6 I at 2.91 Å [SnI₆ octahedron]. I has 1 Sn at 2.91 Å and 4 Cs at 4.12 Å.", "Formation energy: −0.975 eV per atom, from bcc Cs (space group Im-3m), grey Sn (space group Fd-3m) and solid I₂ (space group Cmce).", "Magnetism: no moments survive from a start with parallel spins.", "Band gap (optB88-vdW): none, or under 0.05 eV, as the valence and conduction bands touch or nearly do. The density of states at the Fermi level, averaged over about 0.1 eV, is 0.10 per eV per atom."]}, "run_times": {"this_calculation": ["VASP, optB88-vdW single point (9 atoms, 16 k-points, spin-polarised, light settings): 35 s on 16 vCPUs (Intel Xeon).", "The learned potential PET-OMat, finite-difference Hessian to precondition DFT's relaxation, 2 runs (9 atoms): 9 to 10 s each on 4 vCPUs (Intel Xeon).", "VASP, optB88-vdW relaxation, 2 runs (9 atoms): 2.3 min (5×5×5 k-mesh, 3 steps) and 3.1 min (4×4×4 k-mesh, 4 steps) on 16 vCPUs (Intel Xeon).", "VASP, optB88-vdW single point with band energies (9 atoms, 5×5×5 k-mesh, bands at 75 k-points): 2.4 min on 16 vCPUs (AMD EPYC).", "Together these used 2.2 vCPU-hours."]}}